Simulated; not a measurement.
{"formula": "Ho3Rh3Ga8", "space_group": "Immm", "property": "plasma frequency and Fermi velocity", "method": {"name": "r²SCAN", "program": "Our DFT code and BoltzTraP2 26.3.1", "known_error": "In our tests on 28 metals, its plasma frequencies missed the measured ones by 13% in the median and were mostly too high, most of all in the magnets Fe and FeSn, at 1.7 and 2.6 times the measured."}, "notes": ["BoltzTraP2 interpolated the bands from 2576 irreducible k-points. The sums over the Fermi surface are at 300 K, without spin–orbit coupling. The plasma frequency is Drude's, unscreened. All electrons are taken to have one mean free path λ, which isn't calculated. Correlations that make electrons heavier are left out.", "The remaining notes are on the crystal's structure and ground state.", "Ho is calculated as trivalent, with its 4f electrons held in the core, so their moment and levels are left out. Its PAW file is pslibrary's, regenerated with an added f projector that was set by agreement with VASP."], "values": {"plasma_frequency_eV": 3.12, "rms_fermi_velocity_1e5_m_per_s": 3.52, "resistivity_times_mean_free_path_1e-16_ohm_m2": 20.1, "lowest_plasma_frequency_eV": 2.31, "highest_plasma_frequency_eV": 3.56, "resistivity_times_mean_free_path_along_best_axis_1e-16_ohm_m2": 16.3, "resistivity_times_mean_free_path_along_worst_axis_1e-16_ohm_m2": 29.7}, "structure": {"cell": {"a": 4.152, "b": 9.697, "c": 12.24}, "sites": [["Ho", "2a", 0, 0, 0], ["Ho", "4i", 0, 0, 0.3305], ["Rh", "2d", 0.5, 0, 0.5], ["Rh", "4h", 0, 0.2225, 0.5], ["Ga", "8l", 0, 0.2826, 0.1228], ["Ga", "8l", 0, 0.3699, 0.3296]], "relaxed_in": "r²SCAN", "starting_structure": "a calculated one from the Materials Project"}, "ground_state": {"method": "r²SCAN", "program": "our DFT code", "energy_above_hull_meV_per_atom": 38, "magnetic_order_without_4f_moments": "none"}, "notes_on_the_results": {"notes": ["The plasma frequency is 3.56 eV along b, 3.34 along a and 2.31 along c, with a root mean square of 3.12. On their own k-mesh, these sums have 0.53 states per eV and atom at the Fermi level.", "The resistivity times λ is 16.3 × 10⁻¹⁶ Ω m² along b, 18.4 along a and 29.7 along c, with a harmonic mean of 20.1."]}, "run_times": {"this_property": ["Our DFT code, r²SCAN single point with band energies, 10 runs (14 atoms, 192 k-points): from 11 s (bands at 60 k-points) to 70 s (bands at 1,288 k-points) on 16 vCPUs (AMD EPYC), summing to 6.2 min.", "BoltzTraP2, band interpolation and Boltzmann transport, 5 runs (14 atoms, 8 bands): from 3 s (372 irreducible k-points) to 31 s (2,576 irreducible k-points) on 4 vCPUs (AMD EPYC), summing to 50 s.", "Together these used 1.7 vCPU-hours."]}}